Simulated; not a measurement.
{"formula": "SrSiO3", "space_group": "C2/c", "property": "core-level binding energy in X-ray photoemission", "of": {"line": "Si 2p3/2"}, "method": {"name": "HSE06 without the valence electrons' spin–orbit coupling, with a core electron taken out of one atom in a supercell of 90 atoms, and the valence electrons relaxed (ΔSCF)", "program": "dft", "known_error": "In our tests without moments, this calculation in HSE06 missed 25 measured lines of B to Ti by 0.45 eV on average, mostly on the low side."}, "notes": ["The hole leaves the supercell charged. The DFT code adds 0.71 eV for its periodic images, with the electrons' permittivity of 2.6 to 2.7 that it gives in r²SCAN.", "Counted from the valence band's top, an energy tells as much of that top as of the atom's charge, and a spectrum that is counted from the Fermi level would lie higher.", "The sites of Si are numbered as the structure lists them, and a value without a site is the mean over its atoms.", "The energies are the calculation's own, with no measured line to set their scale. In the supercell, the DFT code's search for a lower state of the electrons was off. Satellites, vibrations and surfaces are left out.", "The remaining notes are on the crystal's structure and ground state.", "The gap in r²SCAN is typically 20 to 30% too narrow, by our tests."], "structure": {"cell": {"a": 12.347, "b": 7.153, "c": 10.89, "beta": 111.61}, "sites": [["Sr", "4c", 0.25, 0.25, 0], ["Sr", "8f", 0.0868, 0.2404, 0.4991], ["Si", "4e", 0, 0.8315, 0.25], ["Si", "8f", 0.1239, 0.4579, 0.2462], ["O", "4e", 0, 0.3686, 0.25], ["O", "8f", 0.0472, 0.0655, 0.8893], ["O", "8f", 0.1067, 0.3105, 0.7482], ["O", "8f", 0.127, 0.4079, 0.1049], ["O", "8f", 0.2224, 0.4058, 0.3846]], "relaxed_in": "r²SCAN", "starting_structure": "a measured one from the Crystallography Open Database"}, "values": {"binding_energy_from_the_valence_band_top_eV": 98.47, "binding_energy_from_the_valence_band_top_by_site_eV": {"Si1": 98.47, "Si2": 98.47}, "counted_from": "the valence band's top"}, "ground_state": {"method": "r²SCAN", "program": "dft", "energy_above_hull_meV_per_atom": 0, "magnetic_order": "none"}, "notes_on_the_results": {"notes": ["The same calculation in plain r²SCAN gives a mean of 101.00 eV. Part of that difference is the core's own, and alike in all of the element's crystals."]}, "run_times": {"this_property": ["HSE06 single point (30 atoms, 15 k-points): 4.7 min on 16 vCPUs (Intel Xeon).", "r²SCAN DFPT permittivity and Born charges with their ground state (30 atoms, 24 k-points): 36 s on one H100 GPU.", "pydefect, image-charge correction: 2 s on 4 vCPUs (AMD EPYC).", "HSE06 ΔSCF core-level binding energy from a ground state and a spin-polarised core-hole run, 2 runs (90 atoms, 5 k-points): 24 to 48 min each on 32 vCPUs (AMD EPYC).", "r²SCAN single point (30 atoms, 15 k-points): 5 s on 4 vCPUs (AMD EPYC).", "r²SCAN ΔSCF core-level binding energy from a ground state and a spin-polarised core-hole run, 2 runs (90 atoms, 5 k-points): 2.3 min each on 16 vCPUs (Intel Xeon).", "Together these used 41 vCPU-hours and 36 s of an H100."]}}